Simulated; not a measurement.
{"formula": "Sr2CoH5", "space_group": "I4mm", "property": "relaxed structure and formation energy", "method": {"name": "r²SCAN", "program": "dft", "known_error": "On compounds other than oxides and halides in our tests, it missed measured formation enthalpies by 0.06 eV per atom and volumes by 1.6% on average. Its competing phases and elements may have used any of our builds. Put on one zero, their energies agreed within 0.13 meV per atom in nine of ten, but about one magnetic run in fifty ended in another state."}, "notes": ["A learned potential took the relaxation's first steps, and DFT finished it. No distortion of lower symmetry was looked for, except any that an order of spins or orbitals brings, so the crystal may be unstable against one.", "The hull is built from a list of measured and predicted phases of these elements, in the same method. Most of those were relaxed by a learned potential and then loosely by DFT, which in a few left the potential's cell as it was.", "In our tests the cohesive energies of 22 transition metals missed by 0.4 eV per atom on average, and a compound carries its elements' errors in proportion.", "The formation energy leaves out zero-point energy, which matters with so much hydrogen.", "A label such as H1 counts that element's sites, in the structure's order.", "r²SCAN puts the magnetic metals Cr, Fe and Co too low in energy beside many of their compounds, so this crystal's energy above the hull may be too high."], "caution": "Some of these results are doubtful; see the notes after them.", "structure": {"cell": {"a": 5.219, "c": 7.522}, "sites": [["Sr", "4b", 0, 0.5, 0], ["Co", "2a", 0, 0, 0.238], ["H", "2a", 0, 0, 0.0195], ["H", "8c", 0.2115, 0.2115, 0.2545]], "relaxed_in": "r²SCAN", "before_relaxation": {"source": "a calculated one, made by putting other elements into a structure from the Materials Project or the Crystallography Open Database and relaxing it with the learned potential PET-OMat", "space_group": "I4mm", "cell": {"a": 5.23, "c": 7.549}, "sites": [["Sr", "4b", 0, 0.5, 0], ["Co", "2a", 0, 0, 0.2404], ["H", "2a", 0, 0, 0.0216], ["H", "8c", 0.2132, 0.2132, 0.2559]]}}, "values": {"formation_energy_eV_per_atom": -0.53, "energy_above_hull_meV_per_atom": 38, "cohesive_energy_eV_per_atom": 3.03, "band_gap_eV": 0.44, "gap_is_direct": true, "least_direct_gap_eV": 0.44, "density_g_per_cm3": 3.88, "volume_Å3_per_atom": 12.8, "magnetic_order": "none", "dimensions_of_bonding": 3, "is_polar": true, "nearest_neighbours_Å": {"Co–H": 1.57, "Sr–H": 2.61}, "neighbours": {"Sr": "10 H (2 at 2.61, 4 at 2.63 and 4 at 2.67 Å)", "Co": "5 H (4 at 1.57 and 1 at 1.64 Å) [CoH₅ square pyramid]", "H1": "1 Co at 1.64 Å and 4 Sr at 2.61 Å", "H2": "1 Co at 1.57 Å and 4 Sr (2 at 2.63 and 2 at 2.67 Å)"}, "shortest_distances_of_other_pairs_Å": {"Sr–Co": 3.16, "Sr–Sr": 3.69}, "lowest_mixture_of_other_formulas": [{"formula": "Sr2CoH6", "space_group": "Fm-3m", "share_of_atoms": 0.562, "formation_energy_eV_per_atom": -0.567, "structure_is_by_analogy": true}, {"formula": "SrH2", "space_group": "Pnma", "share_of_atoms": 0.375, "formation_energy_eV_per_atom": -0.661, "structure_is_from": "the Materials Project"}, {"formula": "Co", "share_of_atoms": 0.062}], "energy_above_that_mixture_meV_per_atom": 38}, "notes_on_the_results": {"notes": ["With a gap as narrow as this crystal's, r²SCAN can put the wrong valley lowest, as it does in Ge.", "Through its 10 H, Sr shares faces with 6 Sr and 2 Co, edges with 2 Co, and corners with 10 Sr. Through its 5 H, Co shares faces with 4 Sr, and edges with 4 Sr.", "The formation energy is relative to fcc Sr (ferromagnetic in r²SCAN, unlike the real metal; the moments lower that metal by about 8 meV per Sr atom), ferromagnetic fcc Co (lower in r²SCAN than its usual form) and H₂ molecules.", "Another structure of this formula, one built by analogy with a form of Mg₂CoH₅, in space group P4/nmm, lies 1 meV per atom above the crystal, which counts as a tie, and has nearly the same volume.", "The relaxed crystal is itself among the listed phases, one built by analogy with a form of Sr₂RhH₅.", "No moments survive from a start with parallel spins.", "The band gap is direct, at the zone-boundary point k = (0.5, 0.5, 0). Here k is in the reciprocal axes of the conventional cell.", "In r²SCAN, a gap as narrow as this crystal's is often half the real one, or less."]}, "run_times": {"relaxation_and_ground_state": ["r²SCAN single point, 3 runs (8 atoms): from 6 s (8×8×8 k-mesh) to 11 s (7×7×7 k-mesh) on 4 vCPUs, summing to 27 s.", "r²SCAN relaxation (8 atoms, 200 k-points, 6 steps): 5 s on 4 vCPUs (AMD EPYC 9R45).", "r²SCAN single point with band energies, 2 runs (8 atoms, 200 k-points): 7 s (bands at 4 k-points) and 11 s (bands at 108 k-points) on 4 vCPUs (Intel Xeon 6975P-C).", "Together these used 3.3 vCPU-minutes."]}}